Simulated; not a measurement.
{"formula": "Bi4Cu4Se9", "space_group": "Pnma", "property": "orbital make-up of the electronic states", "method": {"name": "r²SCAN, with Löwdin's projections of the states", "program": "our DFT code", "known_error": "In our tests on 61 crystals, our DFT code and VASP agreed within 0.05 eV on a centre and 1 point on a share nine times in ten, but another choice of orbitals often changes a share by 10 to 60% of itself, and typically moves a centre by 0.1 eV, or by 0.3 for an early metal's d and 0.7 for a metal's p."}, "notes": ["Our DFT code projects the states on free atoms' orbitals, made orthogonal by Löwdin's method, and our own script averages over energy, so counts and shares are approximate.", "A shell's centre is the mean energy of the middle 80% of its filled states, over all its element's atoms, and its marks are the means around their 10% and 90% points. Its count includes its share of the bonds, so a formally empty shell has one too.", "Energies are from the valence-band top, and states are counted down to −12 eV, or −17 for Bi 6s, Bi 6p and Se 4p. A shell may have gaps between its marks, so its centre is a mean and needn't be a level. Weight in a distant band can pull a mark far out, and the centre too.", "The shares of the highest filled and the lowest empty state are means over any states that are degenerate with them. Those within 0.3 eV can differ, since a flatter band nearby can outweigh that state.", "The rest of the states lies in shells that aren't named, such as most elements' outer s, or in no orbital, as between the atoms. Most metals' empty p shells aren't projected on, so their neighbours' counts and shares take in part of that weight.", "These states are calculated without spin–orbit coupling, which would split Bi 6p and Se 4p, and could mix or swap the make-up of the band edges.", "The remaining notes are on the crystal's structure and ground state.", "The ground state's band edges weren't searched for again with spin–orbit coupling, so its gap with that may be too wide. The ground state's two gaps alone don't show whether spin–orbit coupling has inverted the bands.", "r²SCAN puts Cu's and Ag's filled d levels too high, so such a compound's gap is typically 0.6 to 1.1 eV too narrow, and can close.", "With spin–orbit coupling a gap in r²SCAN is usually too narrow, unless the bands are inverted, so it needn't be nearer the real one than the gap without."], "values": {"filled_shells": {"Bi 6s": {"electrons_per_atom": 2.0, "centre_eV": -10.97, "lower_mark_eV": -14.2, "upper_mark_eV": -5.2}, "Bi 6p": {"electrons_per_atom": 2.4, "centre_eV": null, "lower_mark_eV": null, "upper_mark_eV": -1.5}, "Cu 3d": {"electrons_per_atom": 9.8, "centre_eV": -2.11, "lower_mark_eV": -3.7, "upper_mark_eV": -0.9}, "Se 4p": {"electrons_per_atom": 4.6, "centre_eV": -3.33, "lower_mark_eV": -5.8, "upper_mark_eV": -0.9}}, "shares_within_0.3_eV_of_the_valence_band_top_percent": {"Se 4p": 52, "Cu 3d": 40, "Bi 6p": 3, "Bi 6s": 1, "the rest": 3}, "shares_within_0.3_eV_of_the_conduction_band_bottom_percent": {"Bi 6p": 54, "Se 4p": 22, "Cu 3d": 4, "Bi 6s": 1, "the rest": 19}, "shares_of_the_highest_filled_state_percent": {"Se 4p": 53, "Cu 3d": 44, "Bi 6p": 2, "the rest": 2}, "shares_of_the_lowest_empty_state_percent": {"Bi 6p": 64, "Se 4p": 12, "Cu 3d": 3, "the rest": 21}}, "structure": {"cell": {"a": 33.021, "b": 4.099, "c": 12.275}, "sites": [["Bi", "4c", 0.0272, 0.25, 0.1254], ["Bi", "4c", 0.2205, 0.25, 0.8491], ["Bi", "4c", 0.3909, 0.25, 0.2572], ["Bi", "4c", 0.4105, 0.25, 0.8873], ["Cu", "4c", 0.0144, 0.25, 0.571], ["Cu", "4c", 0.1384, 0.25, 0.1091], ["Cu", "4c", 0.1957, 0.25, 0.5648], ["Cu", "4c", 0.3131, 0.25, 0.6445], ["Se", "4c", 0.0197, 0.25, 0.3649], ["Se", "4c", 0.0315, 0.25, 0.8857], ["Se", "4c", 0.0859, 0.25, 0.6045], ["Se", "4c", 0.1423, 0.25, 0.9144], ["Se", "4c", 0.1523, 0.25, 0.406], ["Se", "4c", 0.1941, 0.25, 0.2411], ["Se", "4c", 0.2643, 0.25, 0.5027], ["Se", "4c", 0.3144, 0.25, 0.1705], ["Se", "4c", 0.4015, 0.25, 0.6613]], "relaxed_in": "r²SCAN", "starting_structure": "a calculated one from the Open Quantum Materials Database"}, "ground_state": {"method": "r²SCAN", "program": "our DFT code", "energy_above_hull_meV_per_atom": 27, "magnetic_order": "none"}, "notes_on_the_results": {"notes": ["Part of Bi 6p lies far down, among the s bands, which pull its lower mark down to −10.8 eV, and can pull its centre too, which comes out at −4.22 eV, so neither is given as a value."]}, "run_times": {"this_property": ["Our DFT code, r²SCAN single point with density of states (68 atoms, 63 k-points, 210-point k-mesh for the density of states): 28 min on 16 vCPUs (Intel Xeon)."]}}